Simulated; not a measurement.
{"formula": "Mg7In2Ga2", "space_group": "C2/m", "property": "relaxed structure and formation energy", "method": {"name": "r²SCAN", "program": "dft", "known_error": "On alloys and other crystals with few anions or none in our tests, it missed measured formation enthalpies by 0.05 eV per atom and volumes by 1.5% on average. Its competing phases and elements may have used any of our builds. Put on one zero, their energies agreed within 0.13 meV per atom in nine of ten, but about one magnetic run in fifty ended in another state."}, "notes": ["A learned potential took the relaxation's first steps, and DFT finished it. No distortion of lower symmetry was looked for, except any that an order of spins or orbitals brings, so the crystal may be unstable against one.", "The hull is built from a list of measured and predicted phases of these elements, in the same method. Most of those were relaxed by a learned potential and then loosely by DFT, which in a few left the potential's cell as it was.", "The states at the Fermi level are averaged over about 0.1 eV.", "A label such as Mg1 counts that element's sites, in the structure's order.", "The formation energy is relative to hcp Mg, tetragonal In and α-Ga.", "Our list of phases has no other structure of this formula, so none was compared."], "structure": {"cell": {"a": 6.968, "b": 8.524, "c": 8.458, "beta": 107.35}, "sites": [["Mg", "2a", 0, 0, 0], ["Mg", "4i", 0.1173, 0, 0.3731], ["Mg", "8j", 0.2126, 0.3117, 0.1673], ["In", "4h", 0, 0.303, 0.5], ["Ga", "4i", 0.3957, 0, 0.1851]], "relaxed_in": "r²SCAN", "before_relaxation": {"source": "a calculated one from the Alexandria database", "space_group": "C2/m", "cell": {"a": 7.082, "b": 8.717, "c": 8.292, "beta": 106.56}, "sites": [["Mg", "2a", 0, 0, 0], ["Mg", "4i", 0.1244, 0, 0.3789], ["Mg", "8j", 0.2153, 0.3111, 0.1711], ["In", "4h", 0, 0.3053, 0.5], ["Ga", "4i", 0.3943, 0, 0.1694]]}}, "values": {"formation_energy_eV_per_atom": -0.08, "energy_above_hull_meV_per_atom": 71, "cohesive_energy_eV_per_atom": 2.12, "band_gap_eV": 0.0, "states_at_fermi_level_per_eV_per_atom": 0.32, "unenhanced_sommerfeld_coefficient_mJ_per_K2_per_mol_of_atoms": 0.77, "density_g_per_cm3": 3.73, "volume_Å3_per_atom": 21.8, "magnetic_order": "none", "dimensions_of_bonding": 3, "is_polar": false, "nearest_neighbours_Å": {"Mg–Ga": 2.73, "Mg–In": 3.0}, "neighbours": {"Mg1": "2 Ga at 2.73 Å (180° apart) and 10 Mg (2 at 3.01, 4 at 3.16 and 4 at 3.21 Å) [icosahedron]", "Mg2": "1 Ga at 2.85 Å, 4 In (2 at 3.00 and 2 at 3.06 Å) and 6 Mg at 3.01 to 3.35 Å", "Mg3": "3 Ga (1 at 2.77, 1 at 2.93 and 1 at 3.27 Å), 2 In at 3.09 and 3.55 Å and 7 Mg at 3.16 to 3.43 Å", "In": "8 Mg (6 at 3.00 to 3.09 and 2 at 3.55 Å), 2 Ga at 3.05 Å and 3 In (1 at 3.36 and 2 at 3.60 Å)", "Ga": "8 Mg at 2.73 to 3.27 Å and 2 In at 3.05 Å"}, "shortest_distances_of_other_pairs_Å": {"Ga–Ga": 3.82}, "lowest_mixture_of_other_formulas": [{"formula": "Mg6In2Ga", "space_group": "P-62m", "share_of_atoms": 0.818, "formation_energy_eV_per_atom": -0.145, "structure_is_from": "Alexandria"}, {"formula": "MgGa", "space_group": "Cmcm", "share_of_atoms": 0.182, "formation_energy_eV_per_atom": -0.173, "structure_is_by_analogy": true}], "energy_above_that_mixture_meV_per_atom": 71}, "notes_on_the_results": {"notes": ["No moments survive from a start with parallel spins."]}, "run_times": {"relaxation_and_ground_state": ["The learned potential PET-MAD, first guess at the structure, which DFT may not use (11 atoms): 13 s on 4 vCPUs (AMD EPYC).", "r²SCAN single point, 2 runs (11 atoms): 12 s (147 k-points, light settings) and 15 s (45 k-points, spin-polarised) on 4 vCPUs (AMD EPYC).", "r²SCAN single point, 2 runs (11 atoms): 8 s (360 k-points) and 9 s (147 k-points, spin-polarised, light settings) on 16 vCPUs (AMD EPYC).", "r²SCAN relaxation, 2 runs (11 atoms): 14 s (192 k-points, 7 steps) and 19 s (360 k-points, 4 steps) on 16 vCPUs (AMD EPYC).", "r²SCAN single point with band energies (11 atoms, 245 k-points, bands at 275 k-points): 14 s on 16 vCPUs (AMD EPYC).", "Together these used 20 vCPU-minutes."]}}